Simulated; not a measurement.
{"formula": "C11H8BrNO3", "space_group": "P-1", "property": "spin–orbit splittings at the band edges", "method": {"name": "r²SCAN with spin–orbit coupling", "program": "dft", "known_error": "In our tests on 11 semiconductors with no atom heavier than tellurium, r²SCAN's split-off energies were typically 5% under the measured ones (in Carrier and Wei, arXiv:cond-mat/0403409), while its gaps are usually too narrow, and its spin splittings have had only one test against measurement (Sakano et al., arXiv:1205.3005)."}, "notes": ["The bands, and so the gap, were made self-consistent with spin–orbit coupling, with no atom moved.", "The crystal has an inversion, which with time reversal keeps every level twofold, so no band's spins are split.", "Coordinates of k are in the reciprocal axes of the conventional cell."], "caution": "The crystal's structure or ground state is in some doubt; see the notes after the results.", "structure": {"cell": {"a": 4.003, "b": 11.311, "c": 11.329, "alpha": 93.24, "beta": 95.74, "gamma": 90.49}, "sites": [["C", "2i", 0.025, 0.0828, 0.2111], ["C", "2i", 0.027, 0.5917, 0.751], ["C", "2i", 0.046, 0.2016, 0.1899], ["C", "2i", 0.0743, 0.7067, 0.7315], ["C", "2i", 0.1426, 0.9682, 0.6916], ["C", "2i", 0.1446, 0.4452, 0.1483], ["C", "2i", 0.1874, 0.9981, 0.1405], ["C", "2i", 0.2081, 0.2363, 0.0882], ["C", "2i", 0.229, 0.1525, 0.6044], ["C", "2i", 0.2543, 0.351, 0.0676], ["C", "2i", 0.3662, 0.2614, 0.6768], ["H", "2i", -0.0385, 0.8245, 0.4659], ["H", "2i", 0.111, 0.5223, 0.6915], ["H", "2i", 0.1736, 0.3096, 0.7203], ["H", "2i", 0.1999, 0.7322, 0.6566], ["H", "2i", 0.2978, 0.1676, 0.0291], ["H", "2i", 0.3812, 0.3775, -0.0073], ["H", "2i", 0.4244, 0.101, 0.5663], ["H", "2i", 0.4226, 0.7566, 0.2591], ["O", "2i", 0.062, 0.0823, 0.6844], ["O", "2i", 0.198, 0.5507, 0.1341], ["O", "2i", 0.329, 0.9162, 0.6291], ["N", "2i", 0.3298, 0.9267, 0.0889], ["Br", "2i", 0.4693, 0.6316, 0.435]], "relaxed_in": "r²SCAN+rVV10", "starting_structure": "a measured one from the Crystallography Open Database"}, "values": {"r²SCAN_gap_without_the_coupling_eV": 1.57, "r²SCAN_gap_with_the_coupling_eV": 1.57, "valence_top_at": "zone-boundary point k = (0, 0.5, −0.5)", "conduction_bottom_at": "near k = (0.37, 0.42, −0.5)", "valence_spin_splitting_meV": 0, "valence_spin_splitting_coefficient_α_eV_Å": 0, "conduction_spin_splitting_meV": 0, "conduction_spin_splitting_coefficient_α_eV_Å": 0}, "ground_state": {"method": "r²SCAN+rVV10", "program": "dft", "energy_above_hull_meV_per_atom": 356, "magnetic_order": "none"}, "notes_on_the_results": {"notes": ["Without the coupling, neither edge is a threefold level that lies clear of the other bands, so no split-off energy is given.", "The remaining notes are on the crystal's structure and ground state.", "In our tests on crystals of molecules, so narrow a gap in r²SCAN+rVV10 was typically 25 to 40% narrower than HSE06's, which may itself be too narrow."]}, "run_times": {"this_property": ["r²SCAN single point, 2 runs (48 atoms): 12 s (20 k-points) and 22 s (90 k-points) on 16 vCPUs (Intel Xeon).", "r²SCAN single point with band energies, 2 runs (48 atoms, 20 k-points): 14 s (bands at 69 k-points) and 21 s (bands at 92 k-points) on 16 vCPUs.", "r²SCAN+SOC single point with band energies (48 atoms, 20 k-points, with a search for the band edges over many further k-points): 19 s on 16 vCPUs (AMD EPYC).", "Together these used 23 vCPU-minutes."]}}